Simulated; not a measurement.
{"guest": "P", "face": "Ti₅Si₃(0001)", "about": "P in place of Si, from the face inwards. That bears on whether it gathers at the face of a growing film of Ti5Si3, or is buried in it. The face was cut from the crystal with a = 7.44, c = 5.10 Å, with Si and Ti outermost. In r²SCAN+rVV10 a thinner clean slab has a lower magnetic state, which isn't used.", "method": "Plane-wave PAW DFT in VASP 6.6.1, with its usual datasets at 450 eV. rev-vdW-DF2 made the structures, from the proposals of the learned potential PET-MAD. RPBE, BEEF-vdW and r²SCAN+rVV10 are single points on those, with all lengths scaled to each one's own lattice. The face is an ideal one, in a small cell with no other defect, and energies are electronic unless they say otherwise. The slab is Ti28Si18, 12.8 Å thick with its lowest 16 atoms held, in a cell of 0.48 nm² by 26.3 Å. Its k-mesh is 3×3 for structures and 5×5 for energies, which are extrapolated from a Gaussian smearing of 0.2 eV, and have a dipole correction. The slab's runs have no spin, and each state was tested for a magnet from one start in rev-vdW-DF2. Against rev-vdW-DF2's, lengths are +1.1% in RPBE, +0.2% in BEEF-vdW, +0.0% in r²SCAN+rVV10. The guest is counted from PH3 less 3/2 H2, in the gas, and the atom that it replaces from solid Si, which needn't be in equilibrium with this compound.", "search": "One Si atom was replaced in each of 3 of its planes. At each site, PET-MAD relaxed 32 starts up to 1.5 Å off the site, and DFT the lowest one or two that stayed within 2.4 Å of it and left the other atoms on theirs. Any structure in which whole planes of the film had slid was set aside, even if lower, since these values are for the unfaulted film. The guest may be lower between the atoms, on top of the face, or where a neighbour has filled the site, none of which is sought here, and nor is any barrier.", "known_errors": ["Our check against measurements, mostly quoted ones, had only lone atoms in pure metals, with no halogen and only two on a lattice site. It added the interstitials' zero-point energies. For the deepest H's energy against the enthalpy of solution in the bulk, in 14 cases (H), rev-vdW-DF2 was off by a mean 0.11 eV (24% of their mean size), and by 21% in the changes between them, which met our mark. The first figure is 42% in RPBE, 52% in BEEF-vdW and 23% in r²SCAN+rVV10. For the face's state against the deepest, beside the enthalpy of segregation, in 15 cases (C, S, Si and H), rev-vdW-DF2 was off by a mean 0.29 eV (23% of their mean size), and by 56% in the changes between them, which missed our mark. The first figure is 25% in RPBE, 25% in BEEF-vdW and 30% in r²SCAN+rVV10. Those on a lattice site were off by 0.70 eV (50%) and 0.75 eV (79%), against measurements that we had marked beforehand as weak.", "In random samples, the differences between a case's states and tops moved by a mean 0.01 eV (1% of their mean size) and at most 0.10 eV, in 174 cases, with two more k-points each way in rev-vdW-DF2. Lone atoms' formation energies then moved by a mean 0.01 eV (1% of their mean size) and at most 0.14 eV, in 171 cases. The Bader charges' grid wasn't tested.", "Our DFT code, a second code with its own datasets, differed on the energies between states and tops by a mean 0.02 eV (1% of their mean size) and at most 0.14 eV, in 122 cases, and in r²SCAN+rVV10 by a mean 0.02 eV (1% of their mean size) and at most 0.15 eV, in 122 cases. It didn't repeat the formation energies.", "On lattice sites, a larger slab moved those differences in rev-vdW-DF2 by a mean 0.11 eV (13% of their mean size) and at most 0.53 eV, in 18 cases, and the formation energies by a mean 0.09 eV (5% of their mean size) and at most 0.59 eV, in 20 cases.", "Between the atoms, a larger slab moved those differences in rev-vdW-DF2 by a mean 0.08 eV (4% of their mean size) and at most 0.37 eV, in 9 cases, and the formation energies by a mean 0.05 eV (4% of their mean size) and at most 0.20 eV, in 9 cases.", "With three times the starts, on the same potential, 1 of 119 states and 1 of 15 tops were new or over 0.05 eV lower."], "sites": [{"site_under_the_outermost_atoms_Å": 0.0, "the_guest_lies": "in the site", "formation_energy_eV": {"rev-vdW-DF2": -1.83, "RPBE": -1.31, "BEEF-vdW": -1.67, "r²SCAN+rVV10": -1.76, "range": "0.52 eV, 32% of their mean size", "signs": "agree"}, "energy_over_that_at_5.1_Å_eV": {"rev-vdW-DF2": -0.47, "RPBE": -0.56, "BEEF-vdW": -0.55, "r²SCAN+rVV10": -0.53, "range": "0.09 eV, 17% of their mean size", "signs": "agree"}, "in_rev-vdW-DF2": {"move_off_the_site_Å": 0.09, "height_over_the_clean_face's_outermost_atoms_Å": -0.07, "nearest_neighbours_Å": {"Ti": [2.48, 2.48, 2.53, 2.53, 2.69, 2.72]}, "bader_charge_e": -1.52, "largest_move_of_a_film_atom_Å": 0.07, "it_and_its_neighbours_Å": "P 0.00 0.00 -0.07; Ti 0.47 2.43 -0.21; Ti -2.34 0.81 -0.21; Ti 2.27 0.28 -1.14; Ti -1.38 -1.83 -1.14; Ti -0.48 0.83 -2.58; Ti 1.36 -2.35 -0.23"}}, {"site_under_the_outermost_atoms_Å": 2.6, "the_guest_lies": "in the site", "formation_energy_eV": {"rev-vdW-DF2": -1.35, "RPBE": -0.75, "BEEF-vdW": -1.11, "r²SCAN+rVV10": -1.2, "range": "0.60 eV, 54% of their mean size", "signs": "agree"}, "energy_over_that_at_5.1_Å_eV": {"rev-vdW-DF2": 0.01, "RPBE": 0.01, "BEEF-vdW": 0.01, "r²SCAN+rVV10": 0.02, "range": "0.01 eV, of values near zero", "signs": "too near zero to tell"}, "in_rev-vdW-DF2": {"move_off_the_site_Å": 0.06, "height_over_the_clean_face's_outermost_atoms_Å": -2.61, "nearest_neighbours_Å": {"Ti": [2.54, 2.54, 2.55, 2.58, 2.58, 2.66, 2.68, 2.68, 2.68], "Si": [3.06]}, "bader_charge_e": -1.76, "largest_move_of_a_film_atom_Å": 0.07, "it_and_its_neighbours_Å": "P 0.00 0.00 -2.61; Ti -1.98 1.58 -2.62; Ti -1.98 -1.58 -2.62; Ti -0.99 0.00 -0.27; Ti 0.82 2.11 -3.85; Ti 0.82 -2.11 -3.85; Ti 2.66 0.00 -2.59; Ti 0.82 -2.10 -1.17; Ti 0.82 2.10 -1.17; Ti -1.03 0.00 -5.09; Si 1.64 0.00 -5.20"}}, {"site_under_the_outermost_atoms_Å": 5.1, "the_guest_lies": "in the site", "formation_energy_eV": {"rev-vdW-DF2": -1.35, "RPBE": -0.76, "BEEF-vdW": -1.12, "r²SCAN+rVV10": -1.23, "range": "0.59 eV, 53% of their mean size", "signs": "agree"}, "in_rev-vdW-DF2": {"move_off_the_site_Å": 0.06, "height_over_the_clean_face's_outermost_atoms_Å": -5.16, "nearest_neighbours_Å": {"Ti": [2.52, 2.52, 2.6, 2.6, 2.6, 2.6, 2.67, 2.7, 2.71], "Si": [3.06]}, "bader_charge_e": -1.73, "largest_move_of_a_film_atom_Å": 0.07, "it_and_its_neighbours_Å": "P 0.00 0.00 -5.16; Ti -2.36 0.89 -5.14; Ti 0.41 2.49 -5.14; Ti 2.25 0.33 -6.41; Ti -1.42 -1.78 -6.41; Ti 2.24 0.33 -3.88; Ti -1.41 -1.77 -3.88; Ti 1.33 -2.31 -5.12; Ti -0.51 0.88 -7.67; Ti -0.51 0.89 -2.66; Si 0.83 -1.44 -7.73"}}], "run_times": ["rev-vdW-DF2 single points on a crystal at several volumes in VASP, 2 runs (2 to 16 atoms): 395 to 1,258 s each on 16 vCPUs (AMD EPYC, Intel Xeon).", "RPBE single points on a crystal at several volumes in VASP, 2 runs (2 to 16 atoms): 23 to 595 s each on 16 vCPUs (AMD EPYC).", "BEEF-vdW single points on a crystal at several volumes in VASP, 2 runs (2 to 16 atoms): 395 to 1,285 s each on 16 vCPUs (AMD EPYC, Intel Xeon).", "r²SCAN+rVV10 single points on a crystal at several volumes in VASP, 2 runs (2 to 16 atoms): 367 to 1,272 s each on 16 vCPUs (AMD EPYC, Intel Xeon).", "a search with the learned potential PET-MAD, 4 runs (46 atoms): 33 to 50 s each on 16 vCPUs (AMD EPYC, Intel Xeon).", "rev-vdW-DF2 relaxation of a slab in VASP, with the learned potential PET-MAD choosing the steps, 5 runs (46 atoms): 638 to 1,009 s each on 16 vCPUs (AMD EPYC).", "rev-vdW-DF2 single point on a slab in VASP, with Bader's charges by critic2, 4 runs (46 atoms): 629 to 1,152 s each on 16 vCPUs (AMD EPYC, Intel Xeon).", "RPBE, BEEF-vdW and r²SCAN+rVV10 single points on a slab in VASP, 4 runs (46 atoms): 3,816 to 5,117 s each on 16 vCPUs (AMD EPYC).", "rev-vdW-DF2 test for spin in VASP, 4 runs (46 atoms): 4,394 to 9,925 s each on 16 vCPUs (AMD EPYC, Intel Xeon).", "rev-vdW-DF2 relaxation of a molecule, and its single points in four functionals, in VASP, 2 runs (2 to 4 atoms): 132 to 197 s each on 16 vCPUs (AMD EPYC)."]}